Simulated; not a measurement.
{"formula": "BaInSn", "space_group": "P3m1", "property": "Mössbauer parameters", "of": {"nucleus": "119Sn"}, "method": {"name": "r²SCAN", "program": "dft", "known_error": "In our tests its isomer shifts missed 27 measured ones by 0.12 mm/s on average, and its splittings were typically a quarter off, and too large for tin(II)."}, "notes": ["The parameters are for atoms at rest. Velocities are for the γ ray of 23.87 keV. The splitting has the sign of eQVzz, for the excited level's tabulated quadrupole moment Q of −132 mb (Stone, IAEA, INDC(NDS)-0833, 2021).", "The isomer shift is against CaSnO₃ or SnO₂, from the density at the nucleus by a straight line that is fitted to the measured shifts of 27 sites. How well it ranks similar crystals hasn't been tested.", "Spin–orbit coupling is left out, which can move the gradients at and beside In and Sn. In our tests it moved some heavy elements' by next to nothing, and Bi's in Bi₂Se₃ by over half."], "caution": "The crystal's structure or ground state is in some doubt; see the notes after the results.", "values": {"sites": {"Sn": {"isomer_shift_mm_per_s": 2.02, "quadrupole_splitting_mm_per_s": 0.21, "Vzz_1e21_V_per_m2": -2.5, "asymmetry": 0, "Vzz_axis": "along c"}}}, "structure": {"cell": {"a": 4.837, "c": 5.271}, "sites": [["Ba", "1a", 0, 0, 0], ["In", "1b", "1/3", "2/3", 0.4297], ["Sn", "1c", "2/3", "1/3", 0.5637]], "relaxed_in": "r²SCAN", "starting_structure": "a calculated one from the Alexandria database"}, "ground_state": {"method": "r²SCAN", "program": "dft", "energy_above_hull_meV_per_atom": 28, "magnetic_order": "none"}, "notes_on_the_results": {"notes": ["By Löwdin's projections, Sn's valence shell holds 1.31 s and 2.84 p electrons, of which the p orbital along the axis of Vzz holds 1.01 electrons, and the two across it 0.91 each on average. These counts move charge from anions to cations, so they compare only between sites with like neighbours, and to about 0.03 electron. In our tests an imbalance of under 0.2 electron followed the gradient poorly. In a few test crystals an s electron was worth about +3.6 mm/s of shift, and a p electron −0.4.", "The remaining notes are on the crystal's structure and ground state.", "The crystal lies 28 meV per atom above another structure of this formula, one from OQMD in space group P6_3/mmc."]}, "run_times": {"this_property": ["r²SCAN single point with electric field gradients (3 atoms, 11,109 k-points): 31 s on 16 vCPUs (Intel Xeon).", "r²SCAN single point with electric field gradients (3 atoms, 3,888 k-points): 48 s on 4 vCPUs (Intel Xeon).", "r²SCAN single point (3 atoms, 2,250 k-points): 33 s on 4 vCPUs (Intel Xeon).", "Together these used 14 vCPU-minutes."]}}